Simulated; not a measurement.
{"formula": "RbZr2(PO4)3", "space_group": "R-3c", "property": "point defect", "of": {"defect": "Zr vacancy"}, "method": {"name": "r²SCAN supercell at one k-point, searched from several starting structures in PBEsol, corrected for its size, and set against HSE06's band edges", "program": "VASP 6.6.1, with our DFT code for the band edges and the permittivity, and pydefect 0.10.1 for the correction", "known_error": "This sort of defect wasn't checked systematically, but donors' levels deeper than 0.1 eV were 0.4 eV from measured ones on average, and anion vacancies' 0.6 eV, and localised holes were up to 0.8 eV too deep; formation energies were 0.5 eV off for Schottky and Frenkel pairs, nearly all in halides, and a like calculation of neutral oxygen vacancies was 0.8 eV off."}, "notes": ["Charges from +4 to −4 were calculated, in a supercell of 108 atoms whose images lie 9.6 Å apart. There, at one mean-value k-point, away from Γ, VASP relaxed 76 defect structures with PBEsol, and then, with r²SCAN, the best at each charge that the defect held. A relaxation stops, often at its first step in the second functional, once it is predicted to gain under 4 meV more in the first or 8 meV in the second, and that gain is counted. One that runs out of steps may have up to 50 meV left. The size correction (after Kumagai and Oba) uses a static permittivity of 9.5 to 9.7 by axis.", "The remaining notes are on the crystal's structure and ground state.", "The gap in r²SCAN is typically 20 to 30% too narrow, by our tests."], "caution": "Some of these results are doubtful; see the notes after them.", "structure": {"cell": {"a": 8.707, "c": 24.529}, "sites": [["Rb", "6b", 0, 0, 0], ["Zr", "12c", 0, 0, 0.1511], ["P", "18e", 0.2848, 0, 0.25], ["O", "36f", 0.0262, 0.2017, 0.9004], ["O", "36f", 0.0548, 0.2143, 0.2009]], "relaxed_in": "r²SCAN", "starting_structure": "a calculated one from the Materials Cloud three-dimensional crystals database, as copied in the data set Massive Atomic Diversity"}, "values": {"host_band_gap_eV": 6.33, "stable_charges": null, "transition_levels": [{"charges": "+3/+2", "above_valence_band_eV": null, "below_conduction_band_eV": null}, {"charges": "+2/+1", "above_valence_band_eV": null, "below_conduction_band_eV": null}, {"charges": "+1/0", "above_valence_band_eV": null, "below_conduction_band_eV": null}, {"charges": "0/-3", "above_valence_band_eV": null, "below_conduction_band_eV": null}, {"charges": "-3/-4", "above_valence_band_eV": 3.58, "below_conduction_band_eV": 2.74, "kind": "hole localised at the defect"}], "formation_energy_with_fermi_level_at_valence_band_top_eV": {"+3": 3.76, "+2": null, "+1": null, "0": 8.41, "-1": 10.67, "-2": 12.78, "-3": 14.62, "-4": 18.2}, "formation_energy_with_fermi_level_in_mid_gap_eV": 5.13, "growth_for_these_energies": {"favours_the_defect": "most", "chemical_potentials_from_elements_at_0_K_eV": {"Zr": -10.46}, "in_equilibrium_with": ["O₂ gas at 1000 K and 1 bar", "solid ZrP₂O₇ (structure by analogy)", "solid RbPO₃ from the Materials Project"]}, "opposite_growth": {"chemical_potentials_from_elements_at_0_K_eV": {"Zr": -3.92}, "in_equilibrium_with": ["solid Rb₂Zr(PO₄)₂ from OQMD", "solid ZrO₂ from the Materials Project", "solid RbP₇ (structure by analogy)"], "adds_to_formation_energy_eV": 6.53}, "unpaired_electrons": {"+3": 1, "0": 0, "-3": 1, "-4": 0}, "capture_of_a_carrier": {"charge_before": -3, "captures": "electron", "zero_phonon_line_eV": 2.74, "relaxation_energy_eV": 1.46, "mean_phonon_energy_meV": 95, "huang_rhys_factor": null, "classical_barrier_to_nonradiative_capture_eV": 0.28, "emission_peak_if_radiative_eV": 1.29, "emission_width_at_300_K_eV": 0.9}}, "ground_state": {"method": "r²SCAN", "program": "our DFT code", "energy_above_hull_meV_per_atom": 0, "magnetic_order": "none"}, "notes_on_the_results": {"notes": ["Aligned by the mean electrostatic potential, HSE06's valence-band top lies 0.81 eV below r²SCAN's, and its conduction-band bottom 0.38 eV above r²SCAN's, whose gap is 5.13 eV with the supercell's settings. Unless it is said below, a deep level stays put while those edges move, so its depth changes by that edge's shift.", "The level (+2/+1) isn't given: a further electron may well be held like the one before it, but this method can't show how deeply. The charge of 0 may not be stable at all, since the state at a charge of +1 may lie lower. The level (0/−3) isn't settled, since if the localised hole comes out too deep, it comes out too near the valence band. The crossing (0/−4) doesn't depend on that, and lies 2.45 eV above the valence-band top. At the level (−3/−4) the hole is localised on a single O (one with 1 P and 1 Rb neighbours). Its energy is taken from the orbital that it empties, in the distorted cell with that orbital filled, since r²SCAN would spread it out, and moves with the valence-band top from r²SCAN to HSE06.", "At a charge of −4, its 6 nearest O (at first 2.08 Å away) move by 0.2 to 0.5 Å outwards. At a charge of 0, one O atom nearby moves 2.8 Å, and then has 2 O at 1.43 to 1.53 Å. At a charge of +3, with one unpaired electron and 47% of the atoms' spin on one O, one O atom nearby moves 2.4 Å, into the empty site, and then has 2 O at 1.30 to 1.55 Å, while one other O atom moves 1.9 Å, and 4 atoms have between them formed 3 O–O bonds of 1.30 to 1.55 Å. At a charge of −3 the defect has the localised hole. 78% of its orbital is on one O, with 11% on another O nearby. The first O's bond to P, of 1.46 Å, lengthens by 0.09 Å, and its bond to Rb, of 2.85 Å, lengthens by 0.36 Å. The O moves 0.23 Å relative to those neighbours.", "At a charge of −2 it or the atoms near it can rearrange, but the best such structure that was found misses being stable by 0.23 eV where it comes nearest: one O atom nearby moves 1.1 Å, and then has 1 O at 1.50 Å and 1 P at 1.64 Å, while 5 other O atoms move 0.5 to 1.0 Å.", "At a charge of −3 the defect can capture an electron from the conduction-band bottom, which frees 2.74 eV. The atoms then move, by 3.7 amu^½ Å in mass-weighted distance, and give 1.46 eV to phonons, so the emission peaks at 1.29 eV. Of that relaxation, 0.37 eV is the correction for the cell's size, mostly for the ions' polarisation beyond it. The motion and its forces are only those within the cell. By the forces that set off that motion, the phonons' mean energy is 95 meV, and so the Huang–Rhys factor is 15. That makes the band 0.88 eV wide at half its height in the cold, and 0.90 eV at 300 K. The two states' parabolas cross 0.28 eV up, which is the classical barrier to capture without light. Any error in HSE06's gap passes into these energies. Stiff modes rule the phonons' mean energy, and far softer ones the atoms' motion, so that Huang–Rhys factor can't be trusted. The electron is taken from its band's edge, though by this method it first traps itself in this crystal, by 0.84 eV, which would lower the zero-phonon line by as much. In our tests in GaN, this method's emission peaks were 0.15 to 0.9 eV too low.", "At a charge of +4 and 0 at least one starting structure didn't settle, or rearranged the whole cell, and is left out. At a charge of −2 or above, the vacancy's holes can bond the anions around it in many ways. So further starting structures brought those anions together, or moved one towards the empty site. The most promising new structures, if any, were also relaxed in r²SCAN, and count where it finds them clearly lower. A still lower one isn't ruled out.", "These further numbers aren't settled. States at a charge of +4, +2 and +1 aren't counted, since this method can't put a further, loosely held hole on the same footing as the trapped first one. If they are counted, then by r²SCAN's own states, at +4, +3, +2, +1, 0, −1, −2, −3 and −4, without the trapped one, (+4/+3) lies 0.56 eV above the valence-band top, the metastable (+2/+1) lies 0.57 eV above the valence-band top, (+3/+1) lies 1.48 eV above the valence-band top, (+1/0) lies 1.69 eV above the valence-band top and the metastable (+3/+2) lies 2.39 eV above the valence-band top.", "There is only a bound on the energy at a charge of +2 and +1, so the levels on either side aren't settled. By this method a hole also traps itself in the perfect crystal, by 0.80 eV, so no more than the rest of its depth binds it to the defect.", "These numbers aren't settled, and are only for information. The charges that came out stable are +3, 0, −3 and −4. With the Fermi level at the valence-band top, the formation energy came out at 9.84 eV or less at a charge of +2 and 15.91 eV or less at +1. A bound isn't a run's energy, but that of the next charge with a weakly bound carrier added. Counted from the valence-band top, the runs put the level (+3/0) at 1.55 eV and the level (0/−3) at 2.07 eV.", "O₂ is taken as no richer than at 1000 K and 1 bar, and all else is at 0 K. With the Fermi level less than 1.78 eV below the conduction-band bottom its energy is below zero, so it would form until it had pushed the Fermi level back.", "The size correction reaches 3.5 eV, so the energy at a charge of −4 is less sure. Only the nearest neighbours are listed, so longer bonds may be left out. HSE06 often makes so wide a gap too narrow, by a few tenths of an eV or, in the widest, by over 2 eV, so levels may lie further from one edge or both than is given, and one just inside the true gap may be missed. The edges' error also passes into the formation energies of charged states, and of those with a shallow or localised carrier."]}, "run_times": {"this_property": ["Our DFT code, r²SCAN single point (36 atoms, 25 k-points): 17 s on 4 vCPUs (Intel Xeon).", "Our DFT code, HSE06 single point with band energies (36 atoms, 16 k-points, bands at 2 k-points): 89 s on 16 vCPUs (AMD EPYC).", "Our DFT code, r²SCAN single point with band energies (36 atoms, 50 k-points, bands at 4 k-points): 13 s on 16 vCPUs (Intel Xeon).", "Our DFT code, r²SCAN DFPT Γ-point phonons, permittivity and Born charges with their ground state (36 atoms, 25 k-points, further k-points of its own for the field's response): 81 s on 16 vCPUs (AMD EPYC).", "pydefect, finite-size charge corrections, 81 runs: 1 to 10 s each on 4 vCPUs, summing to 3.4 min.", "Its runs, timed or not, include those on the perfect crystal, and any on an element, but not those behind its hull of competing phases."]}}